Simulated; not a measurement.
{"what": "The least recoil energy that knocks HfS₂ off a surface, as in sputtering and in the ion step of plasma atomic layer etching", "surface": "a rearranged form of bare monoclinic HfO₂(001), then modified (O replaced by S: 3 in the cell, or 2.8 per nm²)", "kick": "It's given to the group HfS₂, led by its Hf, with ligands that it shared with its neighbours, along the outward normal. All its atoms get the same velocity, whereas a real collision usually hits one. Of a recoil of the Hf alone, only 74% would be the motion of the group as a whole, so its threshold could be quite different.", "series": "Other records change the material, its ending, the modifier, its coverage, the kicked atoms or the angle.", "method": "Born–Oppenheimer molecular dynamics in plane-wave PAW DFT, with r²SCAN in VASP, a cutoff of 400 eV and no dipole correction. It has Γ alone, Gaussian smearing of 0.08 eV, whose free energy it follows, and the PAW files Hf_pv, O and S.", "search": "The kicked atoms are given one common velocity, and the rest start still, at 0 K. Velocity Verlet moves them on VASP's forces, with no thermostat and a time step that keeps each move under about 0.1 Å. As bonds stretch, the electrons are solved again from spin-polarised starts, and a lower state is taken. A trial near the threshold then goes back to about where that state became the lower. The energy that it still gains is added to the outward motion of the kicked atoms and their ligands. A trial ends once the leading atom has turned back, or has come clear, with whatever it carries, by 2.5 Å more than the covalent radii's sum and at least 4 Å, or by 0.8 Å less once it's over the whole slab and pulled by under 0.2 eV/Å. One that does neither in 1.6 ps or 700 steps, or that nears the slab's next image, counts as not leaving. One that is clear counts as leaving if it has energy to spare. That is its kinetic energy along the normal, less the binding that remains and the numerical drift of the total energy, of which a hot molecule, or one with atoms that weren't kicked, is charged only its rise's share. The binding comes from the slab and the fragment calculated apart, each neutral and as it stands. Kicks are tried until one that takes it off and one that doesn't lie within 6%. That assumes that a stronger kick never does less, which can fail where the atom runs into others or can take them with it. Where that seemed likely, a weaker kick was tried too.", "limits": "This is one site and one direction, and counts only the first flight. What leaves is taken to be neutral, and the electrons stay in their lowest state that was found. Their total spin is free to change, which a real flight may be too quick for, and would then cost more. There are no vibrations, which would spread the threshold, and no spin–orbit coupling, which would lower it for a heavy open-shell atom. It isn't the ion energy at which sputtering begins, since an ion passes on only part of its energy, and that has to be turned outwards.", "check_against_measurements": "Three thresholds in r²SCAN were checked against electron-beam damage. A threshold's largest part is the energy to free an atom, which was checked by 24 elements' cohesive energies, without zero-point or spin–orbit terms. In r²SCAN those are a mean of 0.36 eV (6%) off, and the differences between elements 0.51 eV (25%), of which 94% have the right sign. The three thresholds meet the marks that were set beforehand, and those differences miss theirs, of 20%. Neither check has a surface of this sort, so it's unchecked.", "slab": "Hf₃₂O₆₁S₃, over 106 Å². The slab was cut from the bulk crystal, with 4 trilayers, of which the lowest is held. Its back is bare and relaxed. All that, and any count in its name, describes the surface as it was first made. A further search with nothing added, on learned potentials and then in DFT, found a rearranged form, which is the start here. Its energy against the first, in eV a cell, is -0.35 in r²SCAN+rVV10, -0.07 in RPBE and -0.15 in rev-vdW-DF2. Back bonds broken: 2 Hf–O. New ones: 2 Hf–O. A real surface needn't have this form. The modified layer is the lowest, in r²SCAN+rVV10 in our DFT code, of those that learned potentials proposed after 4,777 trial structures. A plasma leaves a layer that is less ordered, and often thicker. Its lattice is r²SCAN+rVV10's, from our DFT code. Its free atoms were relaxed in r²SCAN in VASP, to a largest force of 0.03 eV/Å.", "threshold_in_r²SCAN": {"eV": 18.7, "between_eV": [18.68, 19.29], "found": "where the spare energy vanishes, by interpolation", "the_Hf_leaves_just_above_it_as": "HfOS", "note": "After a kick of 18.68 eV, HfOS comes clear, but too slowly along the normal to get away. It then still has 1.0 eV of sideways motion, and wasn't followed further, so it might bounce off, and a kick under this threshold remove it in the end."}, "the_kicked_atoms": {"about": "In r²SCAN, before the kick. Bonds are judged by distance, up to 1.25 times the covalent radii's sum, but none is counted between a compound's cations, and only one for an H on a non-metal. Bader's charges scatter by about 0.1 e between like atoms.", "kicked_mass_Da": 242.6, "depth_of_the_Hf_under_the_highest_atom_Å": 1.16, "bonds_to_the_rest_Å": {"Hf–O": [1.97, 2.06, 2.1, 2.19], "S–Hf": [2.44, 2.5, 2.6]}, "bonds_within_the_group_Å": {"Hf–S": [2.54, 2.93]}, "Bader_charges_e": {"the_kicked_Hf": 2.5, "the_whole_group": 0.14, "mean_of_the_atoms_that_hold_it": {"Hf": 2.48, "O": -1.28}}, "the_slab's_gap_on_these_k_points_eV": 3.25}, "frozen_removal_energy": {"about": "The energy to take the kicked atoms far away with every atom frozen, theirs and the slab's, as single points on the r²SCAN structure. The slab and the free atoms are each neutral, and each the lowest that a few starting spins led to. The other methods start from r²SCAN's electronic states, and only rVV10 has long-range dispersion. Nothing relaxes, so it's more than a desorption energy.", "eV": {"r²SCAN": 21.97, "r²SCAN+rVV10": 22.57, "PBEsol": 21.45, "RPBE": 18.85, "HSE06": 21.85}, "the_methods": "agree that it costs energy", "spread_eV": 3.72, "spread_%_of_r²SCAN's": 16.9, "moments_in_r²SCAN_μB": {"free HfS₂": 0, "the slab that is left": 1.98}}, "trials_in_r²SCAN": [{"kick_eV": 15.92, "outcome": "the Hf turned back", "after_fs": 352, "steps_calculated": 125, "highest_rise_of_the_group's_centre_Å": 3.11, "drift_of_the_total_energy_%_of_the_kick": 3.9}, {"kick_eV": 18.09, "outcome": "the Hf turned back", "kicked_atoms_that_the_Hf_left_behind": ["S"], "after_fs": 779, "steps_calculated": 284, "highest_rise_of_the_group's_centre_Å": 5.04, "drift_of_the_total_energy_%_of_the_kick": 6.5}, {"kick_eV": 18.68, "outcome": "HfOS comes clear, but would fall back", "kicked_atoms_that_the_Hf_left_behind": ["S"], "after_fs": 416, "steps_calculated": 155, "highest_rise_of_the_group's_centre_Å": 5.68, "binding_that_remains_eV": 0.16, "spare_eV": -0.06, "drift_of_the_total_energy_%_of_the_kick": 3.3}, {"kick_eV": 19.29, "outcome": "HfOS leaves", "kicked_atoms_that_the_Hf_left_behind": ["S"], "after_fs": 297, "steps_calculated": 116, "highest_rise_of_the_group's_centre_Å": 5.17, "kinetic_energy_along_the_normal_eV": 0.97, "binding_that_remains_eV": 0.2, "spare_eV": 0.55, "drift_of_the_total_energy_%_of_the_kick": 2.3}, {"kick_eV": 20.56, "outcome": "HfOS leaves", "kicked_atoms_that_the_Hf_left_behind": ["S"], "after_fs": 267, "steps_calculated": 109, "highest_rise_of_the_group's_centre_Å": 5.44, "kinetic_energy_along_the_normal_eV": 1.94, "binding_that_remains_eV": 0.24, "spare_eV": 1.51, "drift_of_the_total_energy_%_of_the_kick": 1.7}, {"kick_eV": 26.54, "outcome": "HfOS leaves", "kicked_atoms_that_the_Hf_left_behind": ["S"], "after_fs": 201, "steps_calculated": 99, "highest_rise_of_the_group's_centre_Å": 5.82, "kinetic_energy_along_the_normal_eV": 5.21, "binding_that_remains_eV": 0.19, "spare_eV": 4.83, "drift_of_the_total_energy_%_of_the_kick": 1.1}, {"kick_eV": 28.0, "outcome": "HfOS leaves", "kicked_atoms_that_the_Hf_left_behind": ["S"], "after_fs": 170, "steps_calculated": 84, "highest_rise_of_the_group's_centre_Å": 5.33, "kinetic_energy_along_the_normal_eV": 5.56, "binding_that_remains_eV": 0.21, "spare_eV": 5.17, "drift_of_the_total_energy_%_of_the_kick": 0.9}, {"kick_eV": 31.06, "outcome": "HfS₂ leaves", "after_fs": 241, "steps_calculated": 129, "highest_rise_of_the_group's_centre_Å": 6.79, "kinetic_energy_along_the_normal_eV": 5.06, "binding_that_remains_eV": -0.02, "spare_eV": 4.92, "gained_by_changes_of_spin_state_eV": 0.2, "drift_of_the_total_energy_%_of_the_kick": 0.9}], "the_slowest_flight_that_left": {"about": "In r²SCAN, after the kick of 19.29 eV. The rise, the kinetic energy and the pull are along the normal, for the centre of mass of the kicked atoms with any ligands that hung on them, less any that have broken away. Their moment is that within the PAW spheres, which hold only part of it.", "columns": ["fs", "rise_Å", "kinetic_energy_eV", "the_cell's_potential_energy_eV", "pull_back_eV_per_Å", "moment_μB"], "rows": [[14.62, 0.56, 16.41, 2.65, 8.1, 0.0], [29.68, 1.06, 12.26, 5.88, 7.78, 0.0], [45.8, 1.53, 8.96, 8.14, 6.35, 0.0], [66.05, 2.02, 6.19, 9.54, 5.03, 0.0], [93.05, 2.55, 3.39, 10.74, 5.97, 0.0], [127.58, 3.04, 2.63, 12.83, 1.93, 0.0], [166.42, 3.51, 1.37, 13.1, 2.39, 0.0], [224.34, 4.0, 1.19, 13.22, -1.98, 0.0], [276.33, 5.0, 0.61, 13.2, 1.99, 0.0], [278.79, 5.01, 0.59, 13.03, 0.11, 0.0]], "hardest_pull_eV_per_Å": 8.37, "at_a_rise_of_Å": 0.73, "as_HfOS_comes_clear": {"angle_from_the_normal_deg": 45, "kinetic_energy_of_its_sideways_motion_eV": 0.95, "kinetic_energy_of_its_rotation_and_vibration_eV": 1.3, "kinetic_energy_of_the_slab_eV": 3.44, "largest_move_of_an_atom_of_the_slab_Å": 1.04}}, "tests_of_the_method": {"The frozen removal energy in r²SCAN on a shifted 2×2 mesh": {"eV": 22.0, "difference_eV": 0.03, "difference_%": 0.1}}, "structure": {"about": "In Å, with atoms counted from 0.", "cell": [[10.179, 0.0, 0.0], [0.0, 10.368, 0.0], [0.0, 0.0, 24.3]], "symbols": ["O", "O", "O", "O", "O", "O", "O", "O", "Hf", "Hf", "Hf", "Hf", "Hf", "Hf", "Hf", "Hf", "O", "O", "O", "O", "O", "O", "O", "O", "O", "O", "O", "O", "O", "O", "O", "O", "Hf", "Hf", "Hf", "Hf", "Hf", "Hf", "Hf", "Hf", "O", "O", "O", "O", "O", "O", "O", "O", "O", "O", "O", "O", "O", "O", "O", "O", "Hf", "Hf", "Hf", "Hf", "Hf", "Hf", "Hf", "Hf", "O", "O", "O", "O", "O", "O", "O", "O", "O", "O", "O", "O", "O", "O", "O", "O", "Hf", "Hf", "Hf", "Hf", "Hf", "Hf", "Hf", "Hf", "O", "O", "O", "O", "O", "S", "S", "S"], "positions": [[4.043, 3.686, 2.0], [4.043, 8.87, 2.0], [9.132, 3.686, 2.0], [9.132, 8.87, 2.0], [1.29, 1.035, 2.263], [1.29, 6.219, 2.263], [6.38, 1.035, 2.263], [6.38, 6.219, 2.263], [2.806, 4.949, 2.895], [2.806, 10.134, 2.895], [7.896, 4.949, 2.895], [7.896, 10.134, 2.895], [0.106, 2.399, 3.099], [0.106, 7.583, 3.099], [5.196, 2.399, 3.099], [5.196, 7.583, 3.099], [1.55, 3.67, 3.667], [1.55, 8.854, 3.667], [6.64, 3.67, 3.667], [6.64, 8.854, 3.667], [3.633, 1.3, 3.998], [3.633, 6.484, 3.998], [8.723, 1.3, 3.998], [8.723, 6.484, 3.998], [3.91, 3.978, 4.616], [3.906, 9.16, 4.6], [9.008, 3.978, 4.589], [9.006, 9.155, 4.577], [0.88, 1.591, 4.974], [0.876, 6.776, 4.977], [5.966, 1.587, 4.967], [5.962, 6.778, 4.992], [2.455, 2.811, 5.469], [2.464, 7.985, 5.47], [7.556, 2.799, 5.449], [7.556, 7.996, 5.461], [4.736, 0.246, 5.815], [4.753, 5.425, 5.835], [9.845, 0.224, 5.803], [9.842, 5.422, 5.814], [1.232, 4.176, 6.308], [1.204, 9.308, 6.332], [6.308, 4.147, 6.3], [6.281, 9.324, 6.312], [3.191, 1.317, 6.707], [3.206, 6.496, 6.71], [8.285, 1.28, 6.665], [8.297, 6.486, 6.708], [3.586, 3.861, 7.251], [3.57, 9.045, 7.21], [8.694, 3.833, 7.168], [8.659, 9.011, 7.147], [0.464, 1.013, 7.621], [0.496, 6.227, 7.656], [5.561, 1.051, 7.613], [5.563, 6.192, 7.688], [2.051, 4.966, 8.104], [2.011, 10.108, 8.118], [7.138, 4.881, 8.1], [7.165, 10.167, 8.047], [4.327, 2.365, 8.481], [4.398, 7.631, 8.495], [9.467, 2.417, 8.469], [9.349, 7.53, 8.474], [0.888, 3.593, 8.978], [0.626, 8.939, 9.089], [5.914, 3.561, 9.001], [5.818, 9.02, 9.043], [2.818, 1.236, 9.306], [2.902, 6.424, 9.336], [7.902, 1.317, 9.228], [7.912, 6.333, 9.286], [3.231, 3.899, 10.044], [3.065, 9.043, 9.845], [8.314, 3.836, 9.826], [8.243, 9.032, 9.732], [5.174, 1.534, 10.311], [5.244, 6.945, 10.335], [0.162, 1.478, 10.259], [0.003, 6.72, 10.32], [1.625, 2.764, 10.842], [1.68, 7.729, 10.782], [6.891, 2.516, 10.64], [6.55, 8.433, 10.974], [3.823, 0.252, 11.016], [4.092, 5.5, 11.012], [9.567, -0.233, 10.838], [8.654, 5.588, 11.099], [0.778, 9.155, 11.782], [5.072, 9.381, 11.864], [2.652, 1.5, 11.953], [2.829, 6.588, 11.947], [7.752, 7.151, 11.879], [6.174, 4.403, 12.112], [10.446, 4.207, 12.262], [7.73, 0.569, 12.206]], "held_atoms": [0, 1, 2, 3, 4, 5, 6, 7, 8, 9, 10, 11, 12, 13, 14, 15, 16, 17, 18, 19, 20, 21, 22, 23], "kicked_atoms": [87, 94, 93], "direction_of_the_kick": [0, 0, 1], "moves_of_over_0.2_Å_by_the_end_of_the_trial_at_19.29_eV": {"O 45": [0.1, 0.18, 0.07], "O 48": [-0.01, 0.15, 0.17], "O 51": [0.02, 0.09, 0.24], "Hf 58": [0.2, 0.1, 0.27], "Hf 59": [0.05, 0.24, 0.09], "Hf 60": [0.21, 0.24, 0.01], "Hf 62": [0.1, 0.12, 0.26], "Hf 63": [0.13, 0.09, 0.27], "O 64": [0.13, 0.01, 0.18], "O 65": [0.36, 0.05, 0.14], "O 66": [0.07, 0.13, 0.27], "O 68": [0.26, 0.02, -0.12], "O 70": [0.2, -0.16, 0.31], "O 71": [-0.11, 0.3, 0.08], "O 72": [0.24, -0.21, 0.17], "O 73": [0.4, -0.06, 0.36], "O 75": [0.18, -0.09, 0.54], "O 76": [0.37, -0.15, 0.03], "O 77": [0.03, -0.32, 0.04], "O 78": [0.22, 0.04, 0.17], "O 79": [0.22, 0.06, -0.11], "Hf 80": [0.59, -0.61, -0.19], "Hf 81": [0.02, 0.04, 0.21], "Hf 82": [0.11, 0.15, 0.27], "Hf 83": [0.14, -0.42, -0.32], "Hf 84": [0.73, -0.34, 0.27], "Hf 85": [0.02, -0.22, 0.25], "Hf 86": [-0.05, 0.17, 0.37], "Hf 87": [-1.85, 0.4, 5.46], "O 88": [-0.17, -0.08, 0.18], "O 89": [0.76, -0.4, 0.2], "O 90": [0.36, -0.61, 0.05], "O 91": [0.03, -0.18, 0.13], "O 92": [-0.79, -0.8, 6.46], "S 93": [-0.38, -0.47, 0.45], "S 94": [-1.84, 2.52, 3.51], "S 95": [0.65, 0.59, 0.56]}}, "run_times": ["r²SCAN relaxation in VASP (96 atoms): 773 s on 16 vCPUs (AMD EPYC).", "single point in VASP (r²SCAN), 10 runs (93 to 96 atoms): 151 to 1,319 s each on 16 vCPUs (AMD EPYC, Intel Xeon).", "single points of a free atom or molecule in VASP, in several spin states (r²SCAN), 7 runs (3 atoms): 87 to 290 s each on 16 vCPUs (AMD EPYC, Intel Xeon).", "a leg of a r²SCAN trajectory in VASP, 28 runs (96 atoms): 532 to 5,415 s each on 16 vCPUs (AMD EPYC, Intel Xeon).", "single points in VASP (r²SCAN, r²SCAN+rVV10, PBEsol, RPBE), 2 runs (93 to 96 atoms): 283 to 1,197 s each on 16 vCPUs (AMD EPYC).", "single points of a free atom or molecule in VASP, in several spin states (r²SCAN, r²SCAN+rVV10, PBEsol, RPBE) (3 atoms): 582 s on 16 vCPUs (AMD EPYC).", "r²SCAN single point in VASP, with Bader's charges by critic2 (96 atoms): 149 s on 16 vCPUs (AMD EPYC).", "single points in VASP (r²SCAN, HSE06), 2 runs (93 to 96 atoms): 861 to 1,212 s each on 16 vCPUs (AMD EPYC, Intel Xeon).", "single points of a free atom or molecule in VASP, in several spin states (r²SCAN, HSE06) (3 atoms): 526 s on 16 vCPUs (AMD EPYC)."]}